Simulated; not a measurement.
{"formula": "BaSrNb4O12", "space_group": "P4/mmm", "property": "surface energy and band edges", "of": {"face": "(1 0 0)", "terminations": ["half a plane of O, with SrNb2O2 at 1.39 Å beneath it as cut", "half a plane of O, with BaNb2O2 at 1.42 Å beneath it as cut"]}, "method": {"name": "r²SCAN on a slab, with HSE06 for the band edges that are marked so", "program": "dft", "known_error": "In our tests on ten faces, ionisation energies were on average 0.4 eV off in HSE06 and 0.8 in r²SCAN, and up to 1.1 and 1.7 too low (MgO), and seven faces' affinities 0.3 and 0.4 eV off on average, and up to 0.9 and 1.2; the surface energy is untested."}, "notes": ["The cut leaves half of one plane on each side, and a face that ends in a whole plane can have very different values.", "The slab's two sides differ, so its energy and stress are their means, and any pair of numbers is in the order of the terminations.", "The slab is bare and stoichiometric. A learned potential (PET-OMat) chose its cut and starting positions, from which r²SCAN relaxed it, with its middle held. A reconstruction may have been missed.", "The remaining notes are on the crystal's structure and ground state.", "The gap in r²SCAN is typically 20 to 30% too narrow, by our tests."], "caution": "Some of these results are doubtful; see the notes after them.", "values": {"mean_surface_energy_J_per_m2": 1.06, "ionisation_energy_eV": [7.35, 6.63], "electron_affinity_eV": [5.47, 4.75], "ionisation_energy_hse06_eV": [8.08, 7.38], "electron_affinity_hse06_eV": [5.32, 4.62], "mean_tensile_surface_stress_averaged_over_directions_N_per_m": 0.1, "outer_atoms_move_out_from_slab_middle_A": [{"O": -0.18}, {"O": -0.16}]}, "structure": {"cell": {"a": 5.622, "c": 7.949}, "sites": [["Ba", "1a", 0, 0, 0], ["Sr", "1d", 0.5, 0.5, 0.5], ["Nb", "4i", 0, 0.5, 0.252], ["O", "2e", 0, 0.5, 0.5], ["O", "2f", 0, 0.5, 0], ["O", "8r", 0.2518, 0.2518, 0.2546]], "relaxed_in": "r²SCAN", "starting_structure": "a calculated one from the Materials Project", "slab": {"atoms": 54, "thickness_A": 16.9, "surface_cell": {"a": 5.62, "b": 7.95, "gamma": 90.0}}}, "ground_state": {"method": "r²SCAN", "program": "dft", "energy_above_hull_meV_per_atom": 86, "magnetic_order": "none"}, "notes_on_the_results": {"notes": ["The surface stress isn't converged with thickness: a thinner slab gives -0.1 N/m.", "The cut breaks 9.0 Nb–O (1.99 Å), 6.7 Ba–O (2.81 to 2.85 Å) and 6.7 Sr–O (2.77 to 2.81 Å) bonds per nm², for the two new faces together."]}, "run_times": {"this_property": ["The learned potential PET-OMat, first guess at the structure, which DFT may not use (18 atoms): 10 s on 4 vCPUs (AMD EPYC).", "The learned potential PET-OMat, screening and relaxations of candidate slabs, 4 runs (at most 128 atoms): from 61 s (1 face) to 8.7 min (12 faces) on 16 vCPUs (AMD EPYC), summing to 13 min.", "r²SCAN single point, 16 runs: from 14 s (36 atoms, 12 k-points, cell with vacuum) to 5.0 min (90 atoms, 49 k-points, cell with vacuum) on 16 vCPUs, summing to 16 min.", "r²SCAN single point, 5 runs: from 9 s (18 atoms, 60 k-points) to 52 s (18 atoms, 66 k-points) on 4 vCPUs, summing to 2.5 min.", "r²SCAN relaxation in a fixed cell, 8 runs (cell with vacuum): from 22 s (36 atoms, 9 k-points, 9 steps) to 2.1 min (144 atoms, 4 k-points, 9 steps) on 16 vCPUs, summing to 9.7 min.", "r²SCAN single point with band energies, 4 runs (cell with vacuum): from 72 s (54 atoms, 12 k-points, bands at 22 k-points) to 3.8 min (144 atoms, 6 k-points, bands at 14 k-points) on 16 vCPUs, summing to 9.4 min.", "r²SCAN single point with band energies (18 atoms, 32 k-points, bands at 1 k-point): 15 s on 4 vCPUs (Intel Xeon).", "HSE06 single point, 5 runs: from 18 s (18 atoms, 32 k-points) to 4.7 min (72 atoms, 6 k-points, cell with vacuum) on 16 vCPUs, summing to 13 min.", "Together these used 16 vCPU-hours.", "These runs were for 5 cuts of its faces together."]}}